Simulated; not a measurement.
{"formula": "NaZnPuO5", "space_group": "C2/c", "property": "relaxed structure and formation energy", "method": {"name": "r²SCAN", "program": "dft", "known_error": "On compounds of Pa to Cm in our tests, with or without rVV10, it missed over 50 measured formation enthalpies by 0.07 to 0.08 eV per atom and 147 volumes by 2.2% on average."}, "notes": ["A learned potential took the relaxation's first steps, and DFT finished it. No distortion of lower symmetry was looked for, except any that an order of spins or orbitals brings, so the crystal may be unstable against one.", "The values with spin–orbit coupling rest on a further run, with no atom moved and the spins started along c. All the others leave it out. With Pa to Cm we haven't tested the coupling's effect on the formation energy against measurement, and it can differ much between functionals and between programs.", "The hull is built from a list of measured and predicted phases of these elements, in the same method. Most of those were relaxed by a learned potential and then loosely by DFT, which in a few left the potential's cell as it was.", "In our tests the cohesive energies of Th to Cm missed by up to 1 eV per atom.", "The density takes Pu's mass number as 244.", "A label such as O1 counts that element's sites, in the structure's order.", "The formation energy is relative to bcc Na, hcp Zn, distorted δ-Pu (not its usual form, antiferromagnetic in r²SCAN, unlike the real metal) and O₂ molecules.", "Our list of phases has no other structure of this formula, so none was compared.", "A partly filled 5f shell has several states in r²SCAN, and a calculation can end in one that is up to 0.1 eV per atom above the lowest, with another gap and another ranking of the magnetic orders.", "The moments on plutonium are the spins alone, without the orbital moment, which opposes the spin and is usually as large or larger. The real moments on plutonium, and their order, may be quite different, or they may vanish.", "Plutonium has no stable isotope, so this crystal is radioactive.", "Its gap is called direct or indirect in the zone of the magnetic cell, which is twice as large as the crystal's primitive cell and folds its bands. r²SCAN puts the filled 5f levels of plutonium too high and the empty ones too low, so the real gap may be much wider than r²SCAN's, as it was by 1.5 to 2 eV in our tests of three dioxides.", "With spin–orbit coupling a gap in r²SCAN is usually too narrow, so it needn't be nearer the real one than the gap without.", "r²SCAN can choose the wrong magnetic order, or give one to a crystal that really has none."], "caution": "Some of these results are doubtful; see the notes after them.", "values": {"formation_energy_eV_per_atom": -2.099, "energy_above_hull_meV_per_atom": 96, "cohesive_energy_eV_per_atom": 4.6, "band_gap_eV": 1.51, "gap_is_direct": true, "least_direct_gap_eV": 1.51, "density_g_per_cm3": 6.02, "volume_Å3_per_atom": 14.21, "magnetic_order": "antiferromagnetic", "kind_of_order_is_decided_in_this_method": true, "net_moment_μB_per_formula_unit": 0.0, "formation_energy_with_spin_orbit_eV_per_atom": -2.178, "band_gap_with_spin_orbit_eV": 1.18, "dimensions_of_bonding": 3, "is_polar": false, "nearest_neighbours_Å": {"Zn–O": 1.92, "Pu–O": 1.93, "Na–O": 2.37}, "neighbours": {"Na": "7 O (5 at 2.37 to 2.58 and 2 at 2.94 Å)", "Zn": "4 O (2 at 1.92 and 2 at 1.93 Å) [ZnO₄ tetrahedron, angles 99 to 115°]", "Pu": "6 O (2 at 1.93, 2 at 1.96 and 2 at 2.11 Å) [PuO₆ octahedron]", "O1": "2 Pu at 2.11 Å (139° apart) and 1 Na at 2.37 Å", "O2": "1 Zn at 1.93 Å, 1 Pu at 1.93 Å and 1 Na at 2.58 Å", "O3": "1 Zn at 1.92 Å, 1 Pu at 1.96 Å and 2 Na at 2.41 and 2.94 Å"}, "shortest_distances_of_other_pairs_Å": {"Na–Zn": 3.38, "Zn–Pu": 3.46, "Na–Pu": 3.5, "Pu–Pu": 3.95}, "lowest_mixture_of_other_formulas": [{"formula": "Na2Pu2O7", "space_group": "P2_1/m", "share_of_atoms": 0.688, "formation_energy_eV_per_atom": -2.595, "structure_is_by_analogy": true}, {"formula": "ZnO", "space_group": "P6_3mc", "share_of_atoms": 0.25, "formation_energy_eV_per_atom": -1.636, "structure_is_from": "the Materials Project"}, {"formula": "O2", "space_group": "C2/m", "share_of_atoms": 0.062, "formation_energy_eV_per_atom": -0.028, "structure_is_from": "the Materials Project"}], "energy_above_that_mixture_meV_per_atom": 96}, "structure": {"cell": {"a": 6.848, "b": 9.327, "c": 7.911, "beta": 115.82}, "sites": [["Na", "4e", 0, 0.0825, 0.25], ["Zn", "4e", 0, 0.4453, 0.25], ["Pu", "4c", 0.25, 0.25, 0], ["O", "4e", 0, 0.8289, 0.25], ["O", "8f", 0.0325, 0.3106, 0.0788], ["O", "8f", 0.2501, 0.4383, 0.8893]], "relaxed_in": "r²SCAN", "before_relaxation": {"source": "a calculated one from the Alexandria database", "space_group": "C2/c", "cell": {"a": 7.074, "b": 9.452, "c": 7.995, "beta": 116.13}, "sites": [["Na", "4e", 0, 0.0784, 0.25], ["Zn", "4e", 0, 0.445, 0.25], ["Pu", "4c", 0.25, 0.25, 0], ["O", "4e", 0, 0.8231, 0.25], ["O", "8f", 0.0432, 0.3074, 0.0867], ["O", "8f", 0.2481, 0.4409, 0.8946]]}}, "notes_on_the_results": {"notes": ["Through its 7 O, Na shares edges with 2 Na, 1 Zn and 4 Pu, and corners with 4 Zn. Through its 4 O, Zn shares an edge with 1 Na, and corners with 4 Na and 4 Pu. Through its 6 O, Pu shares edges with 4 Na, and corners with 4 Zn and 2 Pu (Pu–O–Pu 139°).", "Its band edges weren't searched for again with spin–orbit coupling, so its gap with that may be too wide."]}, "run_times": {"relaxation_and_ground_state": ["The learned potential PET-OMat, first guess at the structure, which DFT may not use (16 atoms): 10 s on 4 vCPUs (Intel Xeon).", "r²SCAN single point, 7 runs: from 11 s (16 atoms, 30 k-points, light settings) to 55 s (16 atoms, 45 k-points, spin-polarised) on 4 vCPUs (Intel Xeon), summing to 4.0 min.", "r²SCAN single point, 15 runs (spin-polarised): from 10 s to 93 s (both of those: 32 atoms, 24 k-points, light settings) on 16 vCPUs, summing to 9.4 min.", "r²SCAN relaxation (16 atoms, 45 k-points, spin-polarised, 12 steps): 1.9 min on 16 vCPUs (Intel Xeon).", "r²SCAN single point with band energies, 3 runs (32 atoms, spin-polarised): from 18 s (20 k-points, bands at 12 k-points) to 2.4 min (90 k-points, bands at 70 k-points) on 16 vCPUs (Intel Xeon), summing to 3.5 min.", "r²SCAN+SOC single point with band energies (32 atoms, 20 k-points, bands at 12 k-points): 4.3 min on 16 vCPUs (Intel Xeon).", "Together these used 5.4 vCPU-hours."]}}